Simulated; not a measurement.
{"formula": "YMg3Ni7Rh", "space_group": "R3m", "property": "relaxed structure and formation energy", "method": {"name": "r²SCAN", "program": "dft", "known_error": "On magnetic metals in our tests, it missed measured formation enthalpies by 0.08 eV per atom and volumes by 2% on average. Its competing phases and elements may have used any of our builds. Put on one zero, their energies agreed within 0.13 meV per atom in nine of ten, but about one magnetic run in fifty ended in another state."}, "notes": ["A learned potential took the relaxation's first steps, and DFT finished it. No distortion of lower symmetry was looked for, except any that an order of spins or orbitals brings, so the crystal may be unstable against one.", "The hull is built from a list of measured and predicted phases of these elements, in the same method. Most of those were relaxed by a learned potential and then loosely by DFT, which in a few left the potential's cell as it was.", "In our tests the cohesive energies of 22 transition metals missed by 0.4 eV per atom on average, and a compound carries its elements' errors in proportion.", "The states at the Fermi level are averaged over about 0.1 eV.", "A label such as Mg1 counts that element's sites, in the structure's order.", "Our list of phases has no other structure of this formula, so none was compared."], "caution": "Some of these results are doubtful; see the notes after them.", "structure": {"cell": {"a": 4.829, "c": 24.504}, "sites": [["Y", "3a", 0, 0, 0], ["Mg", "3a", 0, 0, 0.1268], ["Mg", "3a", 0, 0, 0.4957], ["Mg", "3a", 0, 0, 0.6137], ["Ni", "3a", 0, 0, 0.8108], ["Ni", "9b", 0.1674, 0.8326, 0.3983], ["Ni", "9b", 0.1667, 0.8333, 0.8902], ["Rh", "3a", 0, 0, 0.3097]], "relaxed_in": "r²SCAN", "before_relaxation": {"source": "a calculated one, made by putting other elements into a structure from the Materials Project or the Crystallography Open Database and relaxing it with the learned potential PET-OMat", "space_group": "R3m", "cell": {"a": 4.871, "c": 24.618}, "sites": [["Y", "3a", 0, 0, 0], ["Mg", "3a", 0, 0, 0.127], ["Mg", "3a", 0, 0, 0.4966], ["Mg", "3a", 0, 0, 0.6153], ["Ni", "3a", 0, 0, 0.8115], ["Ni", "9b", 0.1672, 0.8328, 0.3988], ["Ni", "9b", 0.1667, 0.8333, 0.891], ["Rh", "3a", 0, 0, 0.3106]]}}, "values": {"formation_energy_eV_per_atom": -0.27, "energy_above_hull_meV_per_atom": 27, "cohesive_energy_eV_per_atom": 4.21, "band_gap_eV": 0.0, "states_at_fermi_level_per_eV_per_atom": 0.88, "unenhanced_sommerfeld_coefficient_mJ_per_K2_per_mol_of_atoms": 2.08, "density_g_per_cm3": 6.8, "volume_Å3_per_atom": 13.75, "magnetic_order": "ferromagnetic", "kind_of_order_is_decided_in_this_method": false, "net_moment_μB_per_formula_unit": 2.3, "dimensions_of_bonding": 3, "is_polar": true, "nearest_neighbours_Å": {"Ni–Ni": 2.39, "Ni–Rh": 2.53, "Mg–Ni": 2.75, "Y–Rh": 2.85}, "neighbours": {"Y": "3 Rh at 2.85 Å, 9 Ni (6 at 2.89 and 3 at 3.03 Å) and 4 Mg (3 at 3.07 and 1 at 3.11 Å)", "Mg1": "12 Ni (3 at 2.75, 3 at 2.82 and 6 at 2.85 Å), 3 Mg at 2.92 Å and 1 Y at 3.11 Å", "Mg2": "12 Ni (3 at 2.77, 3 at 2.82 and 6 at 2.84 Å) and 4 Mg (1 at 2.89 and 3 at 2.92 Å)", "Mg3": "9 Ni (6 at 2.79 and 3 at 3.21 Å), 3 Rh at 2.88 Å, 1 Mg at 2.89 Å and 3 Y at 3.07 Å", "Ni1": "6 Ni at 2.39 Å and 6 Mg at 2.82 Å [icosahedron]", "Ni2": "5 Ni (1 at 2.39, 2 at 2.40 and 2 at 2.42 Å), 1 Rh at 2.58 Å, 4 Mg (1 at 2.77, 2 at 2.85 and 1 at 3.21 Å) and 2 Y at 2.89 Å [icosahedron]", "Ni3": "5 Ni (1 at 2.39 and 4 at 2.41 Å), 1 Rh at 2.53 Å, 5 Mg (1 at 2.75, 2 at 2.79 and 2 at 2.84 Å) and 1 Y at 3.03 Å [icosahedron]", "Rh": "6 Ni (3 at 2.53 and 3 at 2.58 Å), 3 Y at 2.85 Å and 3 Mg at 2.88 Å [icosahedron]"}, "lowest_mixture_of_other_formulas": [{"formula": "YMg2Ni9", "space_group": "R-3m", "share_of_atoms": 0.583, "formation_energy_eV_per_atom": -0.232, "structure_is_by_analogy": true}, {"formula": "Mg3Rh2", "space_group": "I4/mmm", "share_of_atoms": 0.208, "formation_energy_eV_per_atom": -0.446, "structure_is_by_analogy": true}, {"formula": "YMgNi4", "space_group": "F-43m", "share_of_atoms": 0.167, "formation_energy_eV_per_atom": -0.337, "structure_is_from": "the Materials Project"}, {"formula": "YNi5", "space_group": "P6/mmm", "share_of_atoms": 0.042, "formation_energy_eV_per_atom": -0.292, "structure_is_from": "the Materials Project"}], "energy_above_that_mixture_meV_per_atom": 27}, "notes_on_the_results": {"notes": ["The formation energy is relative to hcp Y (ferromagnetic in r²SCAN, unlike the real metal; the moments lower that metal by about 40 meV per Y atom), hcp Mg, ferromagnetic fcc Ni and fcc Rh.", "The magnetic order is undecided, since the lowest states are too close to rank with confidence. DFT often gives a metal weak moments that the real one lacks, so this one's may not be real."]}, "run_times": {"relaxation_and_ground_state": ["r²SCAN single point, 20 runs (12 atoms): from 14 s (242 k-points, light settings) to 57 s (242 k-points, spin-polarised, light settings) on 4 vCPUs (AMD EPYC), summing to 11 min.", "r²SCAN single point, 4 runs (12 atoms, spin-polarised): from 18 s (500 k-points) to 36 s (242 k-points, light settings) on 16 vCPUs (AMD EPYC), summing to 92 s.", "r²SCAN relaxation (12 atoms, 256 k-points, 5 steps): 11 s on 16 vCPUs (AMD EPYC).", "r²SCAN single point with band energies (12 atoms, 500 k-points, bands at 154 k-points, spin-polarised): 42 s on 16 vCPUs (AMD EPYC).", "Together these used 84 vCPU-minutes."]}}